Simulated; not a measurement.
{"formula": "SrAu2Al3", "space_group": "C2/m", "property": "surface energy and work function", "of": {"face": "(0 0 1)", "terminations": ["half a plane of Sr, with Al at 0.70 Å beneath it as cut", "half a plane of Sr, with Au at 0.71 Å beneath it as cut"]}, "method": {"name": "r²SCAN on a slab", "program": "dft", "known_error": "In our r²SCAN tests, work functions were 0.2 eV too low on average and up to 0.7 (37 faces of 16 crystals), and five elements' mean surface energies within 21% of measurement; compounds' are untested."}, "notes": ["The surface stress is rough: in our test on one face of a metal, it went from 0.8 to 1.9 N/m with the mesh and the thickness.", "The cut leaves half of one plane on each side, and a face that ends in a whole plane can have very different values.", "The cut breaks 16.5 Sr–Al (3.29 to 3.76 Å), 13.7 Au–Al (2.58 to 2.81 Å), 11.0 Al–Al (2.94 to 3.31 Å) and 8.2 Sr–Au (3.34 to 3.35 Å) bonds per nm², for the two new faces together.", "The slab's two sides differ, so its energy and stress are their means, and any pair of numbers is in the order of the terminations.", "The slab is bare and stoichiometric. A learned potential (PET-OMat) chose its cut and starting positions, from which r²SCAN relaxed it, with its middle held. A reconstruction may have been missed, and no other thickness was tried.", "The values leave out spin–orbit coupling."], "values": {"mean_surface_energy_J_per_m2": 1.05, "work_function_eV": [3.0, 3.15], "mean_tensile_surface_stress_averaged_over_directions_N_per_m": 0.5, "outer_atoms_move_out_from_slab_middle_A": [{"Sr": -0.17}, {"Sr": -0.3}]}, "structure": {"cell": {"a": 17.054, "b": 4.275, "c": 10.475, "beta": 106.53}, "sites": [["Sr", "2a", 0, 0, 0], ["Sr", "4i", 0.1559, 0, 0.7063], ["Au", "4i", 0.1999, 0, 0.1256], ["Au", "4i", 0.3558, 0, 0.5451], ["Au", "4i", 0.4765, 0, 0.223], ["Al", "2d", 0, 0.5, 0.5], ["Al", "4i", 0.0445, 0, 0.3632], ["Al", "4i", 0.2124, 0, 0.3849], ["Al", "4i", 0.3291, 0, 0.0324], ["Al", "4i", 0.369, 0, 0.797]], "relaxed_in": "r²SCAN", "starting_structure": "a calculated one from the Alexandria database", "slab": {"atoms": 72, "thickness_A": 20.1, "surface_cell": {"a": 8.55, "b": 8.79, "gamma": 104.1}}}, "ground_state": {"method": "r²SCAN", "program": "dft", "energy_above_hull_meV_per_atom": 25, "magnetic_order": "none"}, "notes_on_the_results": {"notes": ["Another cut of this face gives 1.08 J/m², as the mean of its two sides."]}, "run_times": {"this_property": ["The learned potential PET-OMat, first guess at the structure, which DFT may not use (18 atoms): 9 s on 4 vCPUs (Intel Xeon).", "The learned potential PET-OMat, screening and relaxations of candidate slabs, 3 runs (at most 112 atoms): from 38 s (1 face) to 6.8 min (14 faces) on 16 vCPUs, summing to 8.7 min.", "r²SCAN relaxation in a fixed cell, 4 runs (cell with vacuum): from 97 s (72 atoms, 15 k-points, 5 steps) to 4.7 min (90 atoms, 12 k-points, 7 steps) on 16 vCPUs, summing to 15 min.", "r²SCAN single point, 8 runs: from 1.8 min (18 atoms, 637 k-points) to 7.3 min (72 atoms, 28 k-points, cell with vacuum) on 16 vCPUs (Intel Xeon), summing to 26 min.", "Together these used 13 vCPU-hours.", "These runs were for 4 cuts of its faces together."]}}